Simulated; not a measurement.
{"formula": "BiAlO3", "space_group": "R3c", "property": "point defect", "of": {"defect": "Al on Bi's site"}, "method": {"name": "DD-RSH-CAM supercell at one k-point, with the atoms held where r²SCAN left them after a search in PBEsol, and corrected for its size", "program": "VASP 6.6.1, with our DFT code for the band gap and the permittivities, and pydefect 0.10.1 for the correction", "known_error": "This sort of defect wasn't checked systematically, but donors' levels deeper than 0.1 eV were 0.4 eV from measured ones on average, and anion vacancies' 0.2 eV."}, "notes": ["Charges from 0 to −2 were calculated, in a supercell of 80 atoms whose images lie 10.7 Å apart. There, at one mean-value k-point, away from Γ, VASP relaxed seven defect structures with PBEsol, and then, with r²SCAN, the best at each charge that the defect held. A relaxation stops, often at its first step in the second functional, once it is predicted to gain under 4 meV more in the first or 8 meV in the second, and that gain is counted. One that runs out of steps may have up to 50 meV left. The size correction (after Kumagai and Oba) uses a static permittivity of 30 to 56 by axis.", "The remaining notes are on the crystal's structure and ground state.", "The measured crystal that matches it was made under high pressure, and may be only metastable at normal pressure.", "A real form can lie above another if it is made at high pressure or temperature. DFT can also misrank two forms, as r²SCAN puts rutile above anatase, and hcp Co above bcc.", "With spin–orbit coupling a gap in r²SCAN is usually too narrow, so it needn't be nearer the real one than the gap without."], "caution": "Some of these results are doubtful; see the notes after them.", "values": {"host_band_gap_eV": 4.69, "stable_charges": [0, -1], "further_charges_may_be_stable": true, "transition_levels": [{"charges": "0/-1", "above_valence_band_eV": 4.59, "below_conduction_band_eV": 0.1}]}, "structure": {"cell": {"a": 5.373, "c": 13.358}, "sites": [["Bi", "6a", 0, 0, 0], ["Al", "6a", 0, 0, 0.2241], ["O", "18b", 0.1352, 0.3445, 0.295]], "relaxed_in": "r²SCAN", "starting_structure": "a measured one from the Crystallography Open Database"}, "ground_state": {"method": "r²SCAN", "program": "our DFT code", "energy_above_hull_meV_per_atom": 53, "magnetic_order": "none"}, "notes_on_the_results": {"notes": ["VASP then ran DD-RSH-CAM on three of the defect's structures and on the perfect cell, with the atoms held. Those are the states that were stable in r²SCAN or might become so, and the hybrid hasn't tested any other charge. The valence-band top is the perfect cell's highest level, moved by r²SCAN's step from its k-point to the true top, and the gap of 4.7 eV is DD-RSH-CAM's by our DFT code. These values leave out spin–orbit coupling, which narrows the ground state's gap by 0.43 eV. DD-RSH-CAM's share of exact exchange falls from 100% at short range to 18% at long range, which is the inverse of the crystal's electronic permittivity, and is half way between at 0.3 Å.", "As the Fermi level rises through the gap, the defect's charge goes from 0 to −1. (0/−1) lies 4.59 eV above the valence-band top and 0.10 eV below the conduction-band bottom. No positive state was found to be stable in the gap.", "Counting from the valence-band top, the study from r²SCAN's energies, in HSE06's gap of 4.1 eV, has no level in the gap.", "At a charge of −1, with one unpaired electron and 52% of the atoms' spin on one Al, it has 6 O at 1.89 to 2.73 Å, where Bi had 6 O at 2.29 to 2.54 Å, and lies 0.5 Å off the site. At a charge of 0, it has 5 O at 1.83 to 2.04 Å, where Bi had 6 O at 2.29 to 2.54 Å (of which 1 O is now 3.02 Å away), and lies 0.6 Å off the site.", "No run was made at a positive charge, since the search stops where PBEsol shows no level of the defect's own for more holes, so such a state isn't ruled out.", "Places off the site weren't searched at a charge of −2, and so small an ion may lie lower at one. Only the nearest neighbours are listed, so longer bonds may be left out.", "The level (0/−1) lies so near the conduction-band bottom that the charge −1 may not be stable. In our tests on nine oxides of Zn, Cd or main-group metals, DD-RSH-CAM's gap was always wider than the measured one, by 0.7 eV on average. So this gap may be too wide, and levels may lie nearer one edge or both than is given.", "The remaining notes are on the crystal's structure and ground state.", "Another structure of this formula, one built by analogy with a form of BiGaO₃, in space group Pcca, lies 7 meV per atom below the crystal.", "Without spin–orbit coupling, a wide gap in r²SCAN of an oxide of Bi is typically within about 10% of the measured edge of absorption."]}, "run_times": {"this_property": ["Our DFT code, r²SCAN DFPT permittivity and Born charges with their ground state (10 atoms, 108 k-points, further k-points of its own for the field's response): 11 s on 4 vCPUs (AMD EPYC).", "Our DFT code, RPA@r²SCAN dielectric matrix at one q-point with its ground state (10 atoms, 4 k-points, 999 empty bands, 150 eV screening cutoff): 7 s on 16 vCPUs (AMD EPYC).", "Our DFT code, DD-RSH-CAM single point (10 atoms, 4×4×4 k-mesh): 14 s on 16 vCPUs (AMD EPYC).", "Our DFT code, DD-RSH-CAM's screened stand-in single point with band energies (10 atoms, 4×4×4 k-mesh, bands at 1 k-point): 19 s on 16 vCPUs (AMD EPYC).", "Our DFT code, r²SCAN single point (10 atoms, 108 k-points): 6 s on 4 vCPUs (AMD EPYC).", "Our DFT code, HSE06 single point with band energies (10 atoms, 4×4×4 k-mesh, bands at 1 k-point): 13 s on 16 vCPUs (AMD EPYC).", "Our DFT code, r²SCAN single point with band energies (10 atoms, 196 k-points, bands at 4 k-points): 8 s on 4 vCPUs (AMD EPYC).", "Our DFT code, r²SCAN DFPT Γ-point phonons, permittivity and Born charges with their ground state (10 atoms, 108 k-points, further k-points of its own for the field's response): 13 s on 16 vCPUs (AMD EPYC).", "pydefect, finite-size charge corrections, 8 runs: 2 to 3 s each on 4 vCPUs, summing to 18 s.", "Its runs, timed or not, include those on the perfect crystal, and the semilocal search for the defect's structures."]}}